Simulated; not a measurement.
{"formula": "La5NiAu2", "space_group": "Pbam", "property": "optical response and colour of a metal", "method": {"name": "r²SCAN", "program": "dft", "known_error": "In our tests on 21 metals, its reflectance near 633 nm missed the measured one by 4 percentage points in the median, but by 19 to 28 in copper, TiN and AuAl₂, and in an earlier test by 38 in VN."}, "notes": ["The spectrum is that of independent particles, without local fields or spin–orbit coupling. The free electrons' damping isn't calculated, but taken as 0.1 eV. The transitions between bands are smeared by 0.1 eV, and their lifetimes, which would smooth peaks and dips, are left out.", "A reflectance is a flat surface's at normal incidence, and the colour is that of its mirror reflection in daylight. They and ε are means over polarisations. The film is free-standing and has that mean ε, and the sunlight is AM1.5G. The sphere is far smaller than the wavelength, and a value for a range is a mean over photon energy.", "r²SCAN puts the filled d bands of Au too high, so any transitions from them begin too low, in a true metal by some tenths of an eV. r²SCAN misplaces the f levels of La, so the transitions from or to them are unreliable.", "The lowest plasmon is taken as the first energy at which ε₁ rises through zero with an ε₂ under 2, or under 5 if that zero is sharp. The strongest peak of energy loss can lie far higher. Over 8 eV ε₁ often grazes zero, so the plasmon can be many eV wide, and another zero could have counted. Its energy hasn't been tested against measurement."], "values": {"unscreened_plasma_energy_of_free_electrons_eV": 2.09, "least_unscreened_plasma_energy_over_polarisations_eV": 1.66, "polarisation_of_plasmon_and_onset": "along c", "lowest_plasmon_eV": 11.12, "interband_onset_eV": null, "reflectance_percent": {"450 nm": 48, "550 nm": 64, "633 nm": 65, "650 nm": 65}, "permittivity_at_633_nm": {"ε1": -10, "ε2": 19}, "interband_ε2": {"0.5 eV": 98, "0.75 eV": 63, "1 eV": 41, "1.25 eV": 30, "1.5 eV": 25, "2 eV": 18, "3 eV": 9.5, "5 eV": 6.5}, "plasmonic_quality_−ε1/ε2_at_633_nm": 0.54, "colour_CIELAB": {"L*": 83, "a*": -3, "b*": 13, "C*": 14}, "sunlight_absorbed_by_an_opaque_piece_percent": 36, "daylight_through_a_10_nm_film_percent": 31, "width_of_hyperbolic_range_eV": 0.0, "absorption_of_a_small_sphere_in_water_um2_per_um3": {"400 to 700 nm": 23, "700 to 1350 nm": 4.8}, "mean_interband_ε2_from_800_to_2500_nm": 47}, "structure": {"cell": {"a": 9.095, "b": 12.745, "c": 4.06}, "sites": [["La", "2a", 0, 0, 0], ["La", "4g", 0.1558, 0.2893, 0], ["La", "4h", 0.1707, 0.569, 0.5], ["Ni", "2c", 0, 0.5, 0], ["Au", "4h", 0.0684, 0.8229, 0.5]], "relaxed_in": "r²SCAN", "starting_structure": "a calculated one from the Alexandria database"}, "ground_state": {"method": "r²SCAN", "program": "dft", "energy_above_hull_meV_per_atom": 13, "magnetic_order": "none"}, "notes_on_the_results": {"notes": ["The free electrons' plasma energy is 2.09 eV (1.7 along a, 1.7 along b and 2.8 along c). The plasmon is given for light polarised along c, where the crystal conducts best. That polarisation's ε₁ first rises through zero at 4.07 eV, but with an ε₂ of 5.5 that is too damped to count as a plasmon. The lowest zero that is sharp, or has little loss, is the plasmon at 11.12 eV.", "For light polarised along c, the ε₂ of the transitions between bands is already over 1 at 0.3 eV, the lowest energy that is looked at, so no onset is given. A clear window, in which it stays under 1 just above the plasmon, is looked for only where the plasmon lies under 5 eV.", "The absorption of a small sphere of it in water has no strong, clear peak between 0.5 and 5 eV, but rises to 73 μm² per μm³ by 5 eV. The sphere's plasmon needs ε₁ near −3.5 and a small ε₂.", "From 4.07 eV to 4.31 eV, ε₁ is negative for one polarisation and positive for another, and that is the widest of several such stretches. But to count as hyperbolic it has to be larger in size than ε₂ in both, and no such range is 0.05 eV wide. Within that stretch it comes nearest at 4.16 eV, where ε is −2.2 + 5.6i along a, −1.0 + 6.0i along b and 0.87 + 6.4i along c."]}, "run_times": {"this_property": ["r²SCAN single point with independent-particle optics (16 atoms, 144 k-points, 72-point k-mesh for the optics, 371 bands, k·p interpolation between the k-points): 99 s on 16 vCPUs (AMD EPYC)."]}}